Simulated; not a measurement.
{"property": "how strain changes a hop's barrier", "host": "rock-salt TiN", "formula": "TiN", "defect": "In on a site of Ti paired with a vacancy of Ti", "symbol": "In_Ti–v_Ti", "method": "Plane-wave PAW DFT, in a supercell of 128 sites with 4×4×4 k-points, Methfessel–Paxton smearing of 0.2 eV and the defect's own symmetry, at 0 K and without vibrations, dispersion or spin–orbit coupling. The starts are the lowest form and the highest saddle of the lowest path for long-range travel that a search with elastic bands had found in r²SCAN, without strain and with an older build. That path keeps the vacancy within 4.3 Å of the guest. PBEsol relaxed the atoms to 0.005 eV/Å without strain, and to 0.01 at each strain of the series. The saddle, to twice those forces, came from a minimum-mode search on 2×2×2 k-points that tested its curvature and order once but not its ends, and was mostly followed by relaxations across that mode and our own Newton steps along it. r²SCAN and RPBE each moved the atoms again, without strain. Each method has its own lattice and elastic constants, and its cutoff's middle is 510 eV in PBEsol, 570 eV in r²SCAN and 510 eV in RPBE. Each relaxed cell was searched for lower electronic states of that symmetry. A strained one starts from the unstrained structure and magnetic order, so another form may come lower under strain. Dipoles come from the stress less the perfect supercell's, averaged over the defect's own symmetry.", "known_error": "This kind missed its check against measurements. The main methods missed five measured migration volumes, all small and four of them in metals, by 93% of their mean size on average, and one in its sign. PBEsol came within 15% on average of ten activation volumes of diffusion in Cu, Ag, Au and Al, but those are mostly the vacancy's formation. Five interstitials' anisotropies at rest in bcc metals came within 4% on average, though four were measured only as one range. No compound or saddle's anisotropy was checked. The k-mesh suits the barrier and the migration volume, in which its error mostly cancels, but is coarse for each state's own relaxation volume and dipole. ", "definitions": "Strain and stress are positive in tension. The conventional cell's a lies along x and its b in the plane of x and y, and tensors are listed as xx, yy, zz, yz, xz and xy. The elastic dipole is minus the formation energy's slope in the strain, with the atoms' chemical potentials fixed. The relaxation volume is that energy's slope in the pressure, where 1 Å³ is 6.24 meV/GPa. It's the crystal's change of volume at a fixed number of sites. An atom's listed neighbours are only its nearest, and may leave out bonds that are over about a tenth longer. So these volumes and the series leave out the new site that a vacancy's atom may take elsewhere, which its formation volume and enthalpy would include. The barrier is the saddle's energy over the lowest form's, which needn't lie beside it, and leaves out the defect's formation. The migration dipole is the saddle's less the mean over the lowest form's orientations, and a positive migration volume means that pressure raises the barrier. Under biaxial strain the crystal is a film on the named plane with a free face, and under uniaxial stress a bar along the named direction with free sides, both by linear elasticity. Slopes are for the printed orientation under each equivalent plane or direction. The series takes at each sign the one that lowers the energy most, as if the defect could turn, and does so for the form and the saddle separately, so it gives the easiest copy of this hop, which needn't be enough for long-range travel. The barrier's slopes hold only while a strain splits the lowest form's orientations by less than kT.", "notes": ["Another form lay within 0.15 eV of the lowest, and could fall below it under strain."], "host_crystal": {"space_group": "Fm-3m", "a_b_c_Å": {"PBEsol": [4.204, 4.204, 4.204], "r²SCAN": [4.232, 4.232, 4.232], "RPBE": [4.274, 4.274, 4.274]}, "volume_per_atom_Å3": {"PBEsol": 9.29, "r²SCAN": 9.47, "RPBE": 9.76}, "bulk_modulus_GPa": {"PBEsol": 301, "r²SCAN": 296, "RPBE": 262}, "elastic_constants_in_PBEsol_GPa": {"C11": 644, "C12": 129, "C44": 173}}, "lowest_form": {"structure_in_PBEsol": {"point_group_within_0.04_Å": "mm2", "in_words": "One In has 6 N at 2.12 to 2.26 Å, and lies 0.16 Å from a site of Ti, which in the perfect crystal has 6 neighbours at a mean 2.10 Å. A site of Ti, which in the perfect crystal has 6 neighbours at a mean 2.10 Å, is empty, with 6 N at 2.15 to 2.21 Å from its middle.", "nearest_atoms_Å": ["In -0.99 -0.99 0.00", "N 1.12 -1.21 0.00", "N -1.21 1.12 0.00", "N 0.99 0.99 2.15", "N 0.99 0.99 -2.15", "N 3.15 0.99 0.00", "N 0.99 3.15 0.00", "N -1.11 -1.11 2.18", "N -1.11 -1.11 -2.18", "N -1.10 -3.25 0.00", "N -3.25 -1.10 0.00"]}, "Bader_charges_and_volumes_in_PBEsol": "In +1.59 e and 10.8 Å³; the perfect host's N -1.73 e and 10.8 Å³; the perfect host's Ti +1.73 e and 7.8 Å³", "elastic_dipole_eV": {"PBEsol": [7.6, 7.6, 6.3, 0.0, 0.0, -1.5], "r²SCAN": [7.3, 7.3, 5.8, 0.0, 0.0, -1.5], "RPBE": [7.6, 7.6, 6.3, 0.0, 0.0, -1.5]}, "relaxation_volume_Å3": {"PBEsol": 3.8, "r²SCAN": 3.7, "RPBE": 4.4}}, "saddle": {"structure_in_PBEsol": {"point_group_within_0.04_Å": "m", "in_words": "One In has 6 N at 2.16 to 2.23 Å, and lies on a site of Ti, which in the perfect crystal has 6 neighbours at a mean 2.10 Å. One Ti lies between the sites, with 2 N at 1.85 to 1.87 Å and 2 N at 2.08 Å. A site of Ti, which in the perfect crystal has 6 neighbours at a mean 2.10 Å, is empty, with 4 N at 2.03 to 2.15 Å and 2 N at 2.33 to 2.35 Å from its middle. A second has the same distances. The host's other largest moves are N by 0.35 Å and N by 0.31 Å.", "nearest_atoms_Å": ["In -0.77 -1.64 0.77", "Ti 0.26 0.85 -0.26", "N 1.52 0.36 -1.52", "N -1.03 0.50 1.03", "N -0.71 2.42 -1.22", "N 1.22 2.42 0.71", "N -0.78 -1.75 -1.39", "N 1.39 -1.75 0.78", "N 1.29 0.39 2.95", "N 3.46 0.39 0.79", "N -2.95 0.39 -1.29", "N -0.79 0.39 -3.46", "N -0.81 -1.71 2.98", "N -2.98 -1.71 0.81", "N -0.80 -3.87 0.80"]}, "Bader_charges_and_volumes_in_PBEsol": "In +1.57 e and 10.9 Å³; Ti +1.71 e and 8.7 Å³", "elastic_dipole_eV": {"PBEsol": [23.1, 11.8, 23.1, 0.9, -11.1, -0.9], "r²SCAN": [22.4, 13.4, 22.4, 1.0, -10.9, -1.0], "RPBE": [21.8, 14.3, 21.8, 0.9, -10.0, -0.9]}, "relaxation_volume_Å3": {"PBEsol": 10.3, "r²SCAN": 10.5, "RPBE": 11.8}}, "hop": {"largest_moves_between_its_ends": "Ti by (2.1, 0.0, 2.1) Å", "barrier_eV": {"PBEsol": 3.96, "r²SCAN": 3.81, "RPBE": 3.48}, "migration_dipole_eV": {"PBEsol": [15.9, 4.6, 15.9, 0.9, -11.1, -0.9], "r²SCAN": [15.6, 6.6, 15.6, 1.0, -10.9, -1.0], "RPBE": [14.6, 7.1, 14.6, 0.9, -10.0, -0.9]}, "migration_volume_Å3": {"PBEsol": 6.5, "r²SCAN": 6.8, "RPBE": 7.4}, "slopes_of_the_barrier": {"meV_per_%_of_biaxial_strain": {"(0 0 1), (1 0 0)": {"PBEsol": -141, "r²SCAN": -153, "RPBE": -151}, "(0 1 0)": {"PBEsol": -300, "r²SCAN": -284, "RPBE": -260}}, "meV_per_%_of_strain_under_uniaxial_stress": {"[1 0 0], [0 0 1]": {"PBEsol": -125, "r²SCAN": -116, "RPBE": -106}, "[0 1 0]": {"PBEsol": 7, "r²SCAN": -9, "RPBE": -17}}}, "classical_rates_with_an_assumed_prefactor_of_1e13_per_s": {"at_400_°C": {"log10_of_hops_per_s": {"PBEsol": -16.7, "r²SCAN": -15.5, "RPBE": -13.0}, "factor_at_1_GPa_of_pressure": {"PBEsol": 0.5, "r²SCAN": 0.48, "RPBE": 0.45}, "range_of_the_methods_in_decades": 3.6}}}, "agreement_of_the_methods": "Each of the defect's volumes and slopes has 3 methods. Of the 7 that aren't close to zero, they differ on the sign of 1 (the uniaxial slope for the barrier on [0 1 0]), and their range is a median 13% of the largest size. With PBEsol on 6×6×6 k-points, the migration volume is 6.5 Å³ against 6.5, which differs by 0% of the host's volume per atom. Its dipole's components change by up to 0.1 eV and its principal values by 0.1, of at most 27.1. The barrier there is 3.96 eV again.", "series_in_PBEsol": {"hydrostatic_pressure": {"volume_change_%": [-1.5, 0.0, 1.5], "pressure_GPa": [4.67, 0.0, -4.36], "lowest_form": {"mean_distance_from_In_to_its_6_nearest_N_Å": [2.178, 2.19, 2.202], "mean_distance_from_an_empty_site_of_Ti_to_its_neighbours_Å": [2.155, 2.172, 2.19]}, "saddle": {"mean_distance_from_In_to_its_6_nearest_N_Å": [2.178, 2.19, 2.202], "mean_distance_from_an_empty_site_of_Ti_to_its_neighbours_less_any_that_has_left_its_site_Å": [2.178, 2.194, 2.209]}, "barrier_eV": [4.143, 3.962, 3.778]}, "biaxial_strain_on_(0 0 1)_unless_another_is_named": {"strain_%": [-2.0, -1.0, 0.0, 1.0, 2.0], "stress_GPa": [-16.43, -7.69, 0.0, 6.76, 12.67], "volume_change_per_unit_strain": 1.6, "lowest_form": {"plane": ["(0 1 0)", "(0 1 0)", null, "(0 0 1)", "(0 0 1)"], "mean_distance_from_In_to_its_6_nearest_N_Å": [2.167, 2.178, 2.19, 2.204, 2.218], "mean_distance_from_an_empty_site_of_Ti_to_its_neighbours_Å": [2.136, 2.154, 2.172, 2.191, 2.21]}, "saddle": {"plane": ["(0 0 1)", "(0 0 1)", null, "(0 1 0)", "(0 1 0)"], "mean_distance_from_In_to_its_6_nearest_N_Å": [2.163, 2.176, 2.19, 2.202, 2.214], "mean_distance_from_an_empty_site_of_Ti_to_its_neighbours_less_any_that_has_left_its_site_Å": [2.159, 2.176, 2.194, 2.209, 2.224]}, "barrier_eV": [4.155, 4.085, 3.962, 3.675, 3.394]}, "uniaxial_stress_along_[1 0 0]_unless_another_is_named": {"strain_%": [-1.0, 0.0, 1.0], "stress_GPa": [-6.35, 0.0, 5.67], "volume_change_per_unit_strain": 0.67, "lowest_form": {"direction": ["[0 0 1]", null, "[1 0 0]"], "mean_distance_from_In_to_its_6_nearest_N_Å": [2.186, 2.19, 2.196], "mean_distance_from_an_empty_site_of_Ti_to_its_neighbours_Å": [2.165, 2.172, 2.18]}, "saddle": {"direction": ["[0 1 0]", null, "[1 0 0]"], "mean_distance_from_In_to_its_6_nearest_N_Å": [2.183, 2.19, 2.195], "mean_distance_from_an_empty_site_of_Ti_to_its_neighbours_less_any_that_has_left_its_site_Å": [2.185, 2.194, 2.2]}, "barrier_eV": [3.948, 3.962, 3.836]}}, "run_times": ["PBEsol relaxation and search for lower states of the perfect supercell, in the DFT code, 2 runs (128 atoms): 54 to 64 s each on 32 vCPUs (AMD EPYC).", "PBEsol relaxation and search for lower states, in the DFT code, 2 runs (127 atoms): 653 to 953 s each on 32 vCPUs (Intel Xeon).", "PBEsol relaxations and searches for lower states under strain of the perfect supercell, in the DFT code, 6 runs (128 atoms): 111 to 701 s each on 32 vCPUs (AMD EPYC).", "PBEsol relaxations and searches for lower states under strain, in the DFT code, 3 runs (127 atoms): 835 to 1,749 s each on 32 vCPUs (Intel Xeon).", "PBEsol saddle search, in the DFT code (127 atoms): 679 s on 32 vCPUs (Intel Xeon).", "PBEsol saddle search and search for lower states, in the DFT code, 2 runs (127 atoms): 1,358 to 1,480 s each on 32 vCPUs (AMD EPYC 9755, Intel Xeon).", "PBEsol saddle searches and searches for lower states under strain, in the DFT code, 3 runs (127 atoms): 970 to 2,171 s each on 32 vCPUs (AMD EPYC).", "r²SCAN relaxation and search for lower states of the perfect supercell, in the DFT code (128 atoms): 100 s on 32 vCPUs (AMD EPYC).", "r²SCAN relaxation and search for lower states, in the DFT code (127 atoms): 934 s on 32 vCPUs (Intel Xeon).", "r²SCAN saddle search and search for lower states, in the DFT code (127 atoms): 636 s on 32 vCPUs (AMD EPYC).", "RPBE relaxation and search for lower states of the perfect supercell, in the DFT code (128 atoms): 62 s on 32 vCPUs (AMD EPYC).", "RPBE relaxation and search for lower states, in the DFT code (127 atoms): 522 s on 32 vCPUs (Intel Xeon).", "RPBE saddle search and search for lower states, in the DFT code (127 atoms): 484 s on 32 vCPUs (Intel Xeon).", "PBEsol saddle search and search for lower states, in the DFT code, in which at least one calculation stopped for want of memory (127 atoms): 1,182 s on 32 vCPUs (Intel Xeon)."]}